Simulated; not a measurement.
{"formula": "ZnCO3", "space_group": "R-3c", "property": "the bulk modulus, at the volume where the RPA's energy is least", "method": {"name": "the RPA on the bulk modulus, starting from the crystal as relaxed in r²SCAN", "program": "VASP 6.6.1; our DFT code", "by_quantity": ["bulk modulus: RPA; Reuss's bound; only a stand-in for this quantity"], "in_general": "Exact exchange plus correlation in the random-phase approximation (RPA), on r²SCAN's orbitals, at five volumes, without vibrations. The ground state's own method gives the curve's shape. Against measurements listed by Goldzak et al. (2022) and Levämäki et al. (2014), it missed on average by 2% for seven simple insulators, 4% for ten nonmagnetic transition metals and 7% for five soft metals. r²SCAN missed by 3, 8 and 6%. VASP gives the exchange and correlation energies, or our DFT code for a soft metal, and in a check the other repeats them. Our own scripts choose the cells, combine and extrapolate the runs, and fit the curve.", "caveats": ["The error is judged from the energies' scatter and their changes with the settings, and from the error of the volume, on which a modulus depends steeply. It leaves out the RPA's own error."]}, "notes": ["VASP calculated the energy by the RPA, with exact exchange, on r²SCAN's orbitals, at 7.65, 8.45, 9.34, 10.32 and 11.41 Å³ per atom. The cell's shape changes as it does under a slight pressure in r²SCAN. At each volume, r²SCAN relaxed the atoms.", "The error is judged from the energies' scatter and their changes with the settings, and from the error of the volume, on which a modulus depends steeply. It leaves out the RPA's own error. The calculations went as far as 54 k-points."], "values": {"bulk_modulus_by_the_RPA_in_GPa": "129 (Reuss's bound; only a stand-in for this quantity)"}, "structure": {"cell": {"a": 4.651, "c": 14.962}, "sites": [["Zn", "6b", 0, 0, 0], ["C", "6a", 0, 0, 0.25], ["O", "18e", 0.2763, 0, 0.25]], "relaxed_in": "r²SCAN", "starting_structure": "a measured one from the Crystallography Open Database"}, "notes_on_the_results": {"notes": ["Bulk modulus by the RPA: 129 ± 10 GPa, at zero pressure and without vibrations. That is at 9.39 Å³ per atom, where its energy is least.", "From the same cells r²SCAN gives 130 GPa, at its own 9.34 Å³ per atom. The two methods' own moduli differ by no more than the error, so this doesn't settle which is the larger.", "Both methods' values here are for a cell whose shape is free, which is Reuss's bound. This crystal yields unevenly, so in r²SCAN Hill's mean, which a ground state's stiffness gives, is about 4% higher. That difference comes from the definition, and not from the method.", "At those volumes the RPA's energy lies 193, 50, 0, 32 and 120 meV per atom above the lowest of them, and r²SCAN's figures are 182, 41, 0, 35 and 126.", "r²SCAN's curve is scaled and tilted to fit the RPA's energies, which scatter about it by 1.8 meV per atom. The symmetry is kept, so nothing here tests whether the crystal is stable."], "on_the_method": {"uncertainty_of_the_calculation": {"bulk modulus": "10 GPa"}}}, "run_times": {"this_calculation": ["Our DFT code, r²SCAN relaxation in a fixed cell, 6 runs (10 atoms, 448 k-points): from 3 s (1 step) to 9 s (4 steps) on 16 vCPUs, summing to 36 s.", "Our DFT code, r²SCAN relaxation in a fixed cell (10 atoms, 448 k-points, 3 steps): 26 s on 4 vCPUs (Intel Xeon)."]}}